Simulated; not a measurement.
{"formula": "LuCrO4", "space_group": "I4_122", "property": "lattice thermal conductivity", "of": {"temperature_K": 600}, "method": {"name": "the phonons' Boltzmann equation with three-phonon, four-phonon and isotope scattering but none by spins, and wave-like tunnelling between branches, on forces from r²SCAN+U", "program": "The DFT code, phono3py 4.13 and FourPhonon 1.3, with our own scripts for the force constants", "known_error": "Our test against measurement left out runs that failed such a check."}, "notes": ["The forces are those of the ferromagnetic state that was calculated, at 0 K. Heat that the spins carry is left out, and so is their scattering of phonons. That scattering would lower the lattice's part, above all where the spins are disordered. In our test at 300 K, MnF₂, MnO and MnTe, and NiO and Fe₂O₃ with a U, came out at 0.7 to 1.4 times their measured conductivities, but Cr₂O₃ at 3.4 times.", "Wavevectors q are in the reciprocal axes of the conventional cell.", "The remaining notes are on the crystal's structure and ground state.", "r²SCAN+U can choose the wrong magnetic order, or give one to a crystal that really has none.", "With a U, an order of the d orbitals can distort a crystal far more than it really does."], "caution": "Some of these results are doubtful; see the notes after them.", "values": {"conductivity_W_per_m_K": null}, "structure": {"cell": {"a": 7.002, "c": 6.172}, "sites": [["Lu", "4a", 0, 0, 0], ["Cr", "4b", 0, 0, 0.5], ["O", "16g", 0.0044, 0.6856, 0.9259]], "relaxed_in": "r²SCAN+U (U = 1 eV on Cr)", "starting_structure": "a measured one from the Crystallography Open Database"}, "ground_state": {"method": "r²SCAN+U", "program": "dft", "energy_above_hull_meV_per_atom": 0, "magnetic_order": "ferromagnetic"}, "notes_on_the_results": {"notes": ["Those differ slightly, which adds to the error of any difference between the runs, and can by itself fail a check.", "The conductivity isn't settled, since the fitted force constants miss the harmonic forces by 7.0%, where the limit is 5%. That is a failure of the fit, which in a magnet or a metal can come of the electrons changing their state as the atoms move.", "The solution itself came to 2.80 W/(m K), as a mean over directions. That and the figures below may be far off, and count as no values. The force constants were fitted to the forces in 112 randomly displaced supercells, with Born charges found by perturbation theory with PBEsol+U, on the crystal as relaxed in that, with a U of 2.8 eV on Cr.", "By direction, the solution came to 2.45 W/(m K) in the plane of a and b, and 3.51 along c.", "The heat capacity is 3.01 MJ/(m³ K). In displacements as large as classical thermal motion's, the cubic forces are 22% of the harmonic ones. The strongest bonds set that figure, which says little of a loosely held atom. Over all the modes, most of which carry little heat, the phonons' widths are on average 5.9% of their frequencies. Four-phonon collisions make 11% of the scattering of those that carry the heat.", "Half of the heat is carried by phonons below 64 cm⁻¹, and nine tenths below 260, in a spectrum that reaches 948 and whose widest gap runs from 437 to 737. Half is carried by free paths of over 10.0 nm, in modes that hold 1.2% of the heat capacity. Half is carried by phonons that are faster than 2.7 km/s, and half by those that live longer than 3.3 ps. These medians follow whichever modes still carry the heat, so more scattering can raise them.", "By frequency, in steps of 100 cm⁻¹ from zero, the shares of the heat are 74, 13, 3, 4, 0, 0, 0 and 2%, with 3% above 800. By branch, counted from the lowest at each wavevector, the first 6 carry 30, 24, 21, 1, 3 and 2%, and the other 30 together 19%.", "These are the 8 modes with the largest shares of the heat on this mesh of 686 wavevectors, each with its number of equivalent wavevectors, its frequency, speed and lifetime, and their joint share: branch 3 at q = (1/7, 0, 1/7), ×8, 63 cm⁻¹, 6.0 km/s, 5.3 ps, 4.2%; branch 3 at q = (1/7, 0, 0), ×4, 41 cm⁻¹, 5.8 km/s, 9.2 ps, 3.7%; branch 1 at q = (1/7, 0, 0), ×4, 14 cm⁻¹, 2.0 km/s, 70 ps, 3.3%; branch 3 at q = (1/7, 1/7, 1/7), ×8, 70 cm⁻¹, 5.5 km/s, 4.9 ps, 2.9%; branch 1 at q = (1/7, 0, 1/7), ×8, 25 cm⁻¹, 2.5 km/s, 19 ps, 2.7%; branch 2 at q = (1/7, 0, 0), ×4, 20 cm⁻¹, 2.9 km/s, 26 ps, 2.6%; branch 3 at q = (1/7, 1/7, 0), ×4, 51 cm⁻¹, 5.0 km/s, 8.5 ps, 2.3%; branch 2 at q = (1/7, 0, 1/7), ×8, 38 cm⁻¹, 3.7 km/s, 7.3 ps, 2.3%. The modes nearest Γ also stand for the longer waves that the mesh misses, so their shares, and those of the lowest frequencies, depend on the mesh.", "It would be 13% higher without four-phonon scattering, the same with one isotope of each element, and the same by relaxation times. Tunnelling between modes gives 19% of it, or 0.53 W/(m K), which is left out of the shares of the heat above. Our own correction for the longest sound waves, which phono3py's mesh samples poorly, gives 10% of the conductivity. In grains of 100 nm, whose walls scatter every phonon, it is 2.42 W/(m K), or 86% as much. That includes 0.53 W/(m K) of tunnelling, which was calculated again with the walls' scattering added to the modes' widths. Of the heat in those grains, tunnelling aside, half is carried below 70 cm⁻¹ and nine tenths below 316, and the lowest three branches carry 70%. With tunnelling, the conductivity within such a grain is 2.09 W/(m K) along a, 2.09 along b and 3.08 along c. Tunnelling isn't calculated again for the mean values without four-phonon scattering and with one isotope of each element, but is held at 0.53 W/(m K).", "By the fitted force constants, the lowest optical mode at Γ is 94 cm⁻¹, moving the atoms mostly perpendicular to c, with 95% of its kinetic energy on O; and the lowest mode of the waves that double the cell, at the zone-boundary point q = (0, 0, 1), is 54 cm⁻¹, moving the atoms mostly perpendicular to c, with 65% of its kinetic energy on Lu, 18% on Cr and 17% on O. A mode can be low because its atoms are heavy, so these shares needn't show which atom is held most loosely.", "At 600 K its phonons are strongly damped. Heat then also shifts their frequencies, which is left out, and can change the value by a third or more.", "A separate calculation of its harmonic spectrum, by frozen waves, found no imaginary mode at its own wavevectors.", "The remaining notes are on the crystal's structure and ground state.", "The crystal's structure is within 0.1 Å of space group I4_1/amd.", "The crystal's relaxation began in space group I4_1/amd with 12 atoms in the primitive cell, and didn't keep that symmetry.", "Learned potentials relaxed some other structures of this formula and put them higher, and DFT didn't calculate them, so one may still be lower.", "In our tests on oxides of tetravalent or pentavalent Cr, so narrow a gap in r²SCAN with a U was typically a quarter of HSE06's. So it may be several times too narrow, though the only one that we could set against measurement was too wide."]}, "run_times": {"this_property": ["Drawing of randomly displaced supercells: 2 s on 4 vCPUs (AMD EPYC).", "r²SCAN+U single point, 121 runs (spin-polarised): from 46 s (36 atoms, 45 k-points) to 12 min (60 atoms, 50 k-points) on 16 vCPUs, summing to 6.4 h.", "r²SCAN+U single point, with its SCF unconverged (60 atoms, 50 k-points, spin-polarised): 43 min on 16 vCPUs (AMD EPYC).", "r²SCAN+U single point (60 atoms, 50 k-points, spin-polarised): 50 min on 32 vCPUs (Intel Xeon).", "PBEsol+U single point, 5 runs (12 atoms, spin-polarised): from 7 s (32 k-points, light settings) to 22 s (256 k-points) on 4 vCPUs (AMD EPYC), summing to 59 s.", "PBEsol+U search for the lowest filling of the orbitals, 2 runs (12 atoms, 3×3×3 k-mesh, spin-polarised, light settings): 9 to 64 s each on 4 vCPUs (AMD EPYC).", "PBEsol+U relaxation (12 atoms, 5×5×5 k-mesh, spin-polarised, 7 steps): 33 s on 4 vCPUs (AMD EPYC).", "PBEsol+U relaxation (12 atoms, 256 k-points, spin-polarised, 2 steps): 11 s on 16 vCPUs (Intel Xeon).", "PBEsol+U single point with band energies (12 atoms, 256 k-points, bands at 96 k-points, spin-polarised): 14 s on 16 vCPUs (AMD EPYC).", "PBEsol+U single point with band energies, 2 runs (12 atoms, 256 k-points, spin-polarised): 23 s (bands at 10 k-points) and 29 s (bands at 39 k-points) on 4 vCPUs (AMD EPYC).", "PBEsol+U DFPT permittivity and Born charges with their ground state (12 atoms, 256 k-points, further k-points of its own for the field's response, spin-polarised): 46 s on 16 vCPUs (AMD EPYC).", "phono3py and FourPhonon, phonon Boltzmann transport with three-phonon scattering and randomly sampled four-phonon processes, after a fit of force constants to given forces (12 atoms, 686 three-phonon q-points): 3.0 min on 16 vCPUs (AMD EPYC).", "Together these used 142 vCPU-hours."]}}